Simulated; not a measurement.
{"formula": "P4O7", "space_group": "P2_1/c", "property": "effective masses", "method": {"name": "r²SCAN+rVV10 without spin–orbit coupling or phonons, as the bare bands' conductivity masses, averaged over each edge's carriers at 300 K", "program": "The DFT code and BoltzTraP2 26.3.1", "known_error": "We have no test on crystals of molecules, whose masses depend strongly on the functional, and whose real carriers often hop as small polarons."}, "notes": ["A carrier's mass is the harmonic mean over directions.", "The distance to the next band is the least at one k-point, among the states within 0.1 eV of the edge.", "Coordinates of k are in the reciprocal axes of the conventional cell.", "The remaining notes are on the crystal's structure and ground state.", "In a crystal of molecules, the gap in r²SCAN+rVV10 was typically 35 to 45% narrower than by G₀W₀ in our tests."], "values": {"electron_mass_mₑ": 1.9, "electron_masses_by_direction_mₑ": {"along b": 1.1, "at 7° from the normal to the bc plane": 2.1, "at 7° from c": 4.4}, "electron_density_of_states_mass_mₑ": 2.5, "effective_density_of_conduction_states_at_300_K_per_cm3": 9.7e+19, "conduction_bottom_at": "zone-boundary point k = (0.5, 0, 0)", "distance_to_the_next_conduction_band_eV": 0.02, "hole_mass_mₑ": 2.6, "hole_masses_by_direction_mₑ": {"at 3° from [10−1]": 1.7, "along b": 2.3, "at 25° from the normal to the bc plane": 7.2}, "hole_density_of_states_mass_mₑ": 3.2, "effective_density_of_valence_states_at_300_K_per_cm3": 1.5e+20, "valence_top_at": "Γ", "distance_to_the_next_valence_band_eV": 0.03}, "structure": {"cell": {"a": 6.62, "b": 9.667, "c": 10.916, "beta": 119.33}, "sites": [["P", "4e", 0.0183, 0.2099, 0.0178], ["P", "4e", 0.2121, 0.6052, 0.8827], ["P", "4e", 0.3551, 0.6026, 0.1783], ["P", "4e", 0.4663, 0.6601, 0.5521], ["O", "4e", 0.0141, 0.1818, 0.6383], ["O", "4e", 0.107, 0.6848, 0.1188], ["O", "4e", 0.1797, 0.5193, 0.7652], ["O", "4e", 0.2022, 0.6125, 0.5088], ["O", "4e", 0.3008, 0.5249, 0.0273], ["O", "4e", 0.3975, 0.7253, 0.9209], ["O", "4e", 0.4816, 0.2298, 0.3216]], "relaxed_in": "r²SCAN+rVV10", "starting_structure": "a measured one from the Crystallography Open Database"}, "ground_state": {"method": "r²SCAN+rVV10", "program": "dft", "energy_above_hull_meV_per_atom": 120, "magnetic_order": "none"}, "notes_on_the_results": {"notes": ["The remaining notes are on the crystal's structure and ground state.", "Its volume ends 8% smaller than in the measured structure from which it began. The calculation leaves out thermal and zero-point expansion."]}, "run_times": {"this_property": ["r²SCAN+rVV10 single point with band energies, 7 runs (44 atoms, 20 k-points): from 17 s (bands at 2 k-points) to 94 s (bands at 320 k-points) on 16 vCPUs, summing to 6.7 min.", "BoltzTraP2, band interpolation and Boltzmann transport (44 atoms, 9 bands, 583 irreducible k-points): 16 s on 4 vCPUs (Intel Xeon).", "Together these used 1.8 vCPU-hours."]}}